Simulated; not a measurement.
{"formula": "CsIn3Cl8", "space_group": "P-3m1", "property": "spin–orbit splittings at the band edges", "method": {"name": "r²SCAN with spin–orbit coupling", "program": "dft", "known_error": "In our tests on 11 semiconductors with no atom heavier than tellurium, r²SCAN's split-off energies were typically 5% under the measured ones (in Carrier and Wei, arXiv:cond-mat/0403409), while its gaps are usually too narrow, and its spin splittings have had only one test against measurement (Sakano et al., arXiv:1205.3005)."}, "notes": ["The bands, and so the gap, were made self-consistent with spin–orbit coupling, with no atom moved.", "The crystal has an inversion, which with time reversal keeps every level twofold, so no band's spins are split.", "The remaining notes are on the crystal's structure and ground state.", "The gap of a halide in r²SCAN+rVV10 is typically 25 to 35% too narrow, by our tests."], "values": {"r²SCAN_gap_without_the_coupling_eV": 2.91, "r²SCAN_gap_with_the_coupling_eV": 2.91, "valence_top_at": "K", "conduction_bottom_at": "A", "valence_spin_splitting_meV": 0, "valence_spin_splitting_coefficient_α_eV_Å": 0, "conduction_spin_splitting_meV": 0, "conduction_spin_splitting_coefficient_α_eV_Å": 0}, "structure": {"cell": {"a": 7.48, "c": 10.205}, "sites": [["Cs", "1a", 0, 0, 0], ["In", "1b", 0, 0, 0.5], ["In", "2d", "1/3", "2/3", 0.1919], ["Cl", "2d", "1/3", "2/3", 0.9604], ["Cl", "6i", 0.1618, 0.8382, 0.2747]], "relaxed_in": "r²SCAN+rVV10", "starting_structure": "a calculated one from the Alexandria database"}, "ground_state": {"method": "r²SCAN+rVV10", "program": "dft", "energy_above_hull_meV_per_atom": 122, "magnetic_order": "none"}, "notes_on_the_results": {"notes": ["Without the coupling, neither edge is a threefold level that lies clear of the other bands, so no split-off energy is given."]}, "run_times": {"this_property": ["r²SCAN single point, 2 runs (12 atoms): 9 s (18 k-points) and 19 s (100 k-points) on 4 vCPUs (Intel Xeon).", "r²SCAN single point with band energies, 2 runs (12 atoms, 18 k-points): 11 s (bands at 8 k-points) and 18 s (bands at 25 k-points) on 4 vCPUs (Intel Xeon).", "r²SCAN+SOC single point with band energies (12 atoms, 18 k-points, with a search for the band edges over many further k-points): 11 s on 16 vCPUs (Intel Xeon).", "Together these used 6.7 vCPU-minutes."]}}